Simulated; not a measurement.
{"formula": "Na2VO(P2O7)", "space_group": "P4bm", "property": "band gap and magnetic moments under pressure", "method": {"name": "r²SCAN+U (U = 1 eV on V), from cells of slightly less and more volume with the shape and atoms relaxed, at 0 K", "program": "dft", "known_error": "In our tests of r²SCAN on nine mostly stiff crystals without moments, the gap's dE/d ln V was on average 1.0 eV from the measured one and its dE/dP 7 meV per GPa, though a soft crystal's error per GPa can be many times that, and those tests say nothing of a magnet's slopes."}, "notes": ["The remaining notes are on the crystal's structure and ground state.", "A real form can lie above another if it is made at high pressure or temperature. DFT can also misrank two forms, as r²SCAN puts rutile above anatase, and hcp Co above bcc.", "r²SCAN+U can choose the wrong magnetic order, or give one to a crystal that really has none.", "A U can give moments to a compound with one d electron that really has none, as it does the metal SrVO₃, and VO₂, whose ions really pair."], "caution": "Some of these results are doubtful; see the notes after them.", "structure": {"cell": {"a": 8.251, "c": 4.88}, "sites": [["Na", "4c", 0.1744, 0.6744, 0], ["V", "2a", 0, 0, 0.4469], ["P", "4c", 0.3707, 0.8707, 0.4607], ["O", "2a", 0, 0, 0.7727], ["O", "2b", 0.5, 0, 0.3385], ["O", "4c", 0.3719, 0.8719, 0.7658], ["O", "8d", 0.0772, 0.2127, 0.3236]], "relaxed_in": "r²SCAN+U (U = 1 eV on V)", "starting_structure": "a calculated one from the Materials Project"}, "values": {"gap_slope_with_pressure_meV_per_GPa": 1.3, "gap_slope_with_log_volume_eV": -0.06, "least_direct_gap_slope_with_log_volume_eV": -0.06, "log_moment_slope_with_log_volume": 0.15, "hydrostatic_bulk_modulus_GPa": 49.6}, "ground_state": {"method": "r²SCAN+U", "program": "dft", "energy_above_hull_meV_per_atom": 48, "band_gap_eV": 2.66, "magnetic_order": "antiferromagnetic"}, "notes_on_the_results": {"notes": ["With 2% less and more volume (steps of 0.02 in ln V), and the shape and atoms relaxed, in the same magnetic order, the pressure changes by +1.06 and −0.92 GPa, which is a bulk modulus of 49.6 GPa. Each 1% of volume changes a by 0.13% and c by 0.73%.", "The r²SCAN+U gap changes by +1 meV when squeezed and by −1 meV when stretched, so dE/d ln V is −0.06 eV and dE/dP is 1.3 meV per GPa.", "The gap stays direct, so the least direct gap has nearly the same slope.", "The integral of the spin density's size, which is 0.10 μB per atom, changes by −0.31% when squeezed and by +0.30% when stretched, so d ln m/d ln V is 0.15.", "Its elastic constants didn't settle whether the structure is mechanically stable, and these results are for it with its symmetry kept.", "A slope of under 1 eV in the volume is within the method's error, so even its sign is unsure.", "The remaining notes are on the crystal's structure and ground state.", "Another structure of this formula, one from the Materials Project in space group P2_1/c, lies 38 meV per atom below the crystal."]}, "run_times": {"this_property": ["r²SCAN+U relaxation in a fixed cell, 5 runs (26 atoms, 128 k-points, spin-polarised): from 30 s (1 step) to 2.2 min (7 steps) on 16 vCPUs (Intel Xeon), summing to 6.4 min.", "r²SCAN+U single point with band energies, 3 runs (26 atoms, 128 k-points, bands at 34 k-points, spin-polarised): 24 to 42 s each on 16 vCPUs, summing to 96 s.", "Together these used 2.1 vCPU-hours."]}}